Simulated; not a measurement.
{"formula": "LaRuIn4", "space_group": "Cmcm", "property": "Bader charges", "method": {"name": "r²SCAN, with Bader's analysis of the density", "program": "our DFT code", "known_error": "In our tests on over 100 crystals, our DFT code's and VASP's mean charges of an element differed by 0.01 e in the median, and by about 0.3 e at most, in perchlorates, where our DFT code's match a calculation with all the electrons."}, "notes": ["Sites are numbered by element in the order of the structure's list, and are given only where an element's atoms differ by 0.05 e or more.", "A Bader charge is not an oxidation state: in a salt it's usually smaller, and in an alloy it also counts how the atoms share the space.", "Our own script averages the atoms' charges, and gives any maximum of the density on a bond between two like atoms of a non-metal or metalloid to those atoms.", "Electrons between the atoms, as in an electride, count as an atom's unless the density has a maximum there."], "structure": {"cell": {"a": 4.506, "b": 17.21, "c": 7.395}, "sites": [["La", "4c", 0, 0.3761, 0.25], ["Ru", "4c", 0, 0.7281, 0.25], ["In", "4a", 0, 0, 0], ["In", "4c", 0, 0.5734, 0.25], ["In", "8f", 0, 0.1863, 0.0514]], "relaxed_in": "r²SCAN", "starting_structure": "a calculated one from the Alexandria database"}, "values": {"mean_charges_e": {"La": 1.42, "Ru": -1.02, "In": -0.1}, "charges_of_unlike_sites_e": {"In1": -0.37, "In2": -0.12, "In3": 0.05}, "mean_basin_volumes_Å3": {"La": 24.1, "Ru": 22.0, "In": 24.3}}, "ground_state": {"method": "r²SCAN", "program": "our DFT code", "energy_above_hull_meV_per_atom": 35, "magnetic_order": "none"}, "run_times": {"this_property": ["Our DFT code, r²SCAN single point with Bader charges (12 atoms, 360 k-points): 23 s on 16 vCPUs (Intel Xeon)."]}}